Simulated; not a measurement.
{"formula": "WMoMn4", "space_group": "F-43m", "property": "magnetic moments under pressure", "method": {"name": "r²SCAN, from cells of slightly less and more volume with the shape and atoms relaxed, at 0 K", "program": "dft", "known_error": "In our tests of r²SCAN on three strongly magnetic metals, the net moment's fall with pressure was within 12% of the measured one in two of them, but three times too small in YFe₂, and in 29 crystals whose d ln m/d ln V was 1 or more, another meta-GGA found no magnetic order in half, and typically differed by a factor of two in the rest."}, "notes": ["r²SCAN can give V, Cr or Mn moments that are too large, or that the real metal lacks, and may then make it far too soft. In one test, on ten metals in which a third or more of the atoms were of those elements and had at least 1 μB, three bulk moduli were 24 to 43% below the measured ones, and the rest within 18%.", "The values leave out spin–orbit coupling.", "The remaining notes are on the crystal's structure and ground state.", "r²SCAN can give a metal moments that are too large, or that the real one lacks, and can choose the wrong order."], "caution": "The crystal's structure or ground state is in some doubt; see the notes after the results.", "structure": {"cell": {"a": 6.876}, "sites": [["W", "4a", 0, 0, 0], ["Mo", "4c", 0.25, 0.25, 0.25], ["Mn", "16e", 0.6251, 0.6251, 0.6251]], "relaxed_in": "r²SCAN", "starting_structure": "a calculated one from the Alexandria database"}, "values": {"log_moment_slope_with_log_volume": 1.97, "hydrostatic_bulk_modulus_GPa": 131}, "ground_state": {"method": "r²SCAN", "program": "dft", "energy_above_hull_meV_per_atom": 144, "magnetic_order": "antiferromagnetic"}, "notes_on_the_results": {"notes": ["With 2% less and more volume (steps of 0.02 in ln V), and the shape and atoms relaxed, in the same magnetic order, the pressure changes by +2.63 and −2.62 GPa, which is a bulk modulus of 131 GPa.", "The integral of the spin density's size, which is 2.13 μB per atom, changes by −4.24% when squeezed and by +3.66% when stretched, so d ln m/d ln V is 1.97.", "The remaining notes are on the crystal's structure and ground state.", "In its magnetic order, a distortion strains the crystal by up to 0.5% and shifts atoms by up to 0.06 Å, which is averaged out in the structure that is given."]}, "run_times": {"this_property": ["r²SCAN relaxation in a fixed cell, 6 runs (12 atoms, 500 k-points, spin-polarised): from 34 s (3 steps) to 2.0 min (4 steps) on 16 vCPUs, summing to 7.2 min."]}}